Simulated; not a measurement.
{"formula": "Fr2KInCl6", "space_group": "Fm-3m", "property": "relaxed structure and formation energy", "method": {"name": "r²SCAN+rVV10", "program": "dft", "known_error": "On compounds with a large volume per atom in our tests, it missed measured formation enthalpies by 0.06 eV per atom and volumes by 1.7% on average."}, "notes": ["A learned potential took the relaxation's first steps, and DFT finished it. No distortion of lower symmetry was looked for, except any that an order of spins or orbitals brings, so the crystal may be unstable against one.", "The values with spin–orbit coupling rest on a further run, with no atom moved. All the others leave it out.", "The hull is built from a list of measured and predicted phases of these elements, in the same method. Most of those were relaxed by a learned potential and then loosely by DFT, which in a few left the potential's cell as it was.", "The formation energy is relative to bcc Fr (a calculated form, as the solid has never been made), bcc K, fcc In and Cl₂ molecules.", "Our list of phases has no other structure of this formula, so none was compared.", "Nearly all the compounds of Fr from which the hull is built are copies of like elements' compounds, so a missing competing phase is likelier than usual.", "Francium has no stable isotope, so this crystal is radioactive.", "The gap of a halide in r²SCAN+rVV10 is typically 25 to 35% too narrow, by our tests."], "structure": {"cell": {"a": 10.907}, "sites": [["Fr", "8c", 0.25, 0.25, 0.25], ["K", "4a", 0, 0, 0], ["In", "4b", 0.5, 0.5, 0.5], ["Cl", "24e", 0.2694, 0, 0]], "relaxed_in": "r²SCAN+rVV10", "before_relaxation": {"source": "a guess, made by putting other elements into another crystal's structure, with its cell estimated from like compounds, by learned potentials and a fit to DFT's volumes", "space_group": "Fm-3m", "cell": {"a": 11.082}, "sites": [["Fr", "8c", 0.25, 0.25, 0.25], ["K", "4a", 0, 0, 0], ["In", "4b", 0.5, 0.5, 0.5], ["Cl", "24e", 0.27, 0, 0]]}}, "values": {"formation_energy_eV_per_atom": -2.041, "energy_above_hull_meV_per_atom": 0, "band_gap_eV": 4.31, "gap_is_direct": true, "least_direct_gap_eV": 4.31, "density_g_per_cm3": 4.16, "volume_Å3_per_atom": 32.44, "magnetic_order": "none", "formation_energy_with_spin_orbit_eV_per_atom": -2.04, "band_gap_with_spin_orbit_eV": 4.29, "least_direct_gap_with_spin_orbit_eV": 4.29, "dimensions_of_bonding": 3, "is_polar": false, "nearest_neighbours_Å": {"In–Cl": 2.51, "K–Cl": 2.94, "Fr–Cl": 3.86}, "neighbours": {"Fr": "12 Cl at 3.86 Å [FrCl₁₂ cuboctahedron]", "K": "6 Cl at 2.94 Å [KCl₆ octahedron]", "In": "6 Cl at 2.51 Å [InCl₆ octahedron]", "Cl": "1 In at 2.51 Å, 1 K at 2.94 Å and 4 Fr at 3.86 Å"}, "lowest_mixture_of_other_formulas": [{"formula": "Fr3In2Cl9", "space_group": "R-3c", "share_of_atoms": 0.7, "formation_energy_eV_per_atom": -1.916, "structure_is_by_analogy": true}, {"formula": "KCl", "space_group": "Fm-3m", "share_of_atoms": 0.2, "formation_energy_eV_per_atom": -2.288, "structure_is_from": "the Materials Project"}, {"formula": "FrCl", "space_group": "Pm-3m", "share_of_atoms": 0.1, "formation_energy_eV_per_atom": -2.266, "structure_is_by_analogy": true}], "energy_above_that_mixture_meV_per_atom": -16}, "notes_on_the_results": {"notes": ["The relaxed crystal is itself among the listed phases, one built by analogy with a form of Cs₂KInCl₆.", "No moments survive from a start with parallel spins.", "The band gap is direct, at Γ."]}, "run_times": {"relaxation_and_ground_state": ["The learned potential PET-MAD, first guess at the structure, which DFT may not use (10 atoms): 16 s on 4 vCPUs (AMD EPYC).", "r²SCAN+rVV10 single point, 3 runs (10 atoms): from 23 s (3×3×3 k-mesh) to 55 s (3×3×3 k-mesh, spin-polarised) on 4 vCPUs (Intel Xeon), summing to 1.8 min.", "r²SCAN+rVV10 relaxation (10 atoms, 3×3×3 k-mesh, 4 steps): 57 s on 4 vCPUs (Intel Xeon).", "r²SCAN+rVV10 single point with band energies, 2 runs (10 atoms, 3×3×3 k-mesh): 22 s (bands at 2 k-points) and 29 s (bands at 20 k-points) on 4 vCPUs (Intel Xeon).", "r²SCAN+rVV10+SOC single point with band energies (10 atoms, 3×3×3 k-mesh, bands at 6 k-points): 44 s on 16 vCPUs (Intel Xeon).", "Together these used 27 vCPU-minutes."]}}